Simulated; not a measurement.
{"formula": "Ba3Mg7Au4", "space_group": "C2/m", "property": "plasma frequency and Fermi velocity", "method": {"name": "r²SCAN", "program": "The DFT code and BoltzTraP2 26.3.1", "known_error": "In our tests on 28 metals, its plasma frequencies missed the measured ones by 13% in the median and were mostly too high, most of all in the magnets Fe and FeSn, at 1.7 and 2.6 times the measured."}, "notes": ["BoltzTraP2 interpolated the bands from 3345 irreducible k-points. The sums over the Fermi surface are at 300 K, without spin–orbit coupling. The plasma frequency is Drude's, unscreened. All electrons are taken to have one mean free path λ, which isn't calculated. Correlations that make electrons heavier are left out."], "structure": {"cell": {"a": 17.618, "b": 4.632, "c": 10.868, "beta": 124.02}, "sites": [["Ba", "2a", 0, 0, 0], ["Ba", "4i", 0.3043, 0, 0.2919], ["Mg", "2c", 0, 0, 0.5], ["Mg", "4i", 0.1647, 0, 0.4286], ["Mg", "4i", 0.3216, 0, 0.9881], ["Mg", "4i", 0.491, 0, 0.7013], ["Au", "4i", 0.1141, 0, 0.8295], ["Au", "4i", 0.3396, 0, 0.7205]], "relaxed_in": "r²SCAN", "starting_structure": "a calculated one from the Alexandria database"}, "values": {"plasma_frequency_eV": 3.63, "rms_fermi_velocity_1e5_m_per_s": 4.54, "resistivity_times_mean_free_path_1e-16_ohm_m2": 18.9, "lowest_plasma_frequency_eV": 2.69, "highest_plasma_frequency_eV": 4.45, "resistivity_times_mean_free_path_along_best_axis_1e-16_ohm_m2": 13.4, "resistivity_times_mean_free_path_along_worst_axis_1e-16_ohm_m2": 29.9}, "ground_state": {"method": "r²SCAN", "program": "dft", "energy_above_hull_meV_per_atom": 52, "magnetic_order": "none"}, "notes_on_the_results": {"notes": ["The plasma frequency is 4.45 eV along b, 3.53 at 12° from the normal to the bc plane and 2.69 at 12° from c, with a root mean square of 3.63. On their own k-mesh, these sums have 0.64 states per eV and atom at the Fermi level.", "The resistivity times λ is 13.4 × 10⁻¹⁶ Ω m² along b, 19.8 at 9° from the normal to the bc plane and 29.9 at 9° from c, with a harmonic mean of 18.9."]}, "run_times": {"this_property": ["r²SCAN single point with band energies, 11 runs (14 atoms, 135 k-points): from 11 s (bands at 69 k-points) to 63 s (bands at 1,115 k-points) on 16 vCPUs, summing to 7.1 min.", "BoltzTraP2, band interpolation and Boltzmann transport, 4 runs (14 atoms, 8 bands): from 3 s (69 irreducible k-points) to 7 s (1,139 irreducible k-points) on 4 vCPUs (AMD EPYC), summing to 18 s.", "BoltzTraP2, band interpolation and Boltzmann transport (14 atoms, 8 bands, 3,345 irreducible k-points): 37 s on 32 vCPUs (Intel Xeon).", "Together these used 2.2 vCPU-hours."]}}